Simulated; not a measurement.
{"formula": "LaAu2ZnAl2", "space_group": "P-3m1", "property": "electric field gradients and quadrupole couplings", "method": {"name": "r²SCAN", "program": "dft", "known_error": "These runs use's own PAW data, which differ from the ground state's."}, "notes": ["The gradients are for atoms at rest. Vzz is the tensor's principal value of largest size. A coupling is the size of eQVzz/h, for the isotope's tabulated quadrupole moment Q (Stone, IAEA, INDC(NDS)-0833, 2021).", "Spin–orbit coupling is left out, which can move the gradients at and beside Au. In our tests it moved some heavy elements' by next to nothing, and Bi's in Bi₂Se₃ by over half."], "caution": "Some of these results are doubtful; see the notes after them.", "values": {"sites": {"La": {"Vzz_1e21_V_per_m2": -2.95, "asymmetry": 0.0, "isotope": "139La", "quadrupole_coupling_size_MHz": 14.7, "highest_NQR_line_MHz": 3.15}, "Au": {"Vzz_1e21_V_per_m2": 8.21, "asymmetry": 0.0, "Vzz_axis": "along c (towards a neighbouring Al)", "isotope": "197Au", "quadrupole_coupling_size_MHz": 109, "highest_NQR_line_MHz": 54.3}, "Zn": {"Vzz_1e21_V_per_m2": -0.51, "asymmetry": 0.0, "isotope": "67Zn", "quadrupole_coupling_size_MHz": 1.49, "highest_NQR_line_MHz": 0.447}, "Al": {"Vzz_1e21_V_per_m2": 1.4, "asymmetry": 0.0, "isotope": "27Al", "quadrupole_coupling_size_MHz": 4.97, "highest_NQR_line_MHz": 1.49}}}, "structure": {"cell": {"a": 4.398, "c": 7.206}, "sites": [["La", "1a", 0, 0, 0], ["Au", "2d", "1/3", "2/3", 0.2935], ["Zn", "1b", 0, 0, 0.5], ["Al", "2d", "1/3", "2/3", 0.6752]], "relaxed_in": "r²SCAN", "starting_structure": "a calculated one from the Alexandria database"}, "ground_state": {"method": "r²SCAN", "program": "dft", "energy_above_hull_meV_per_atom": 104, "magnetic_order": "none"}, "notes_on_the_results": {"notes": ["By Löwdin's projections in the DFT code, Au's d orbitals hold 9.57 electrons, and dxy + dx²−y² − (dxz + dyz)/2 − dz² is −0.03, with z along the axis of Vzz. These counts move charge from anions to cations, so they compare only between sites with like neighbours, and to about 0.03 electron. A positive imbalance makes Vzz more positive, but uneven p orbitals, which aren't counted, often outweigh it.", "The gradient at Au is less sure than the known error says. Those of linear gold(I) were 11 to 38% too small, and those of square-planar gold(III) up to 1.9 mm/s off, most of all where the measured one is near zero.", "At La, Zn and Al, a coarser mesh of k-points may change the gradient by up to a quarter, or by 0.04 × 10²¹ V/m² where it is small."]}, "run_times": {"this_property": ["r²SCAN single point with electric field gradients (6 atoms, 3,600 k-points): 44 s on 4 vCPUs (Intel Xeon).", "r²SCAN single point with electric field gradients on a coarser k-mesh as a check (6 atoms, 1,944 k-points): 16 s on 4 vCPUs (Intel Xeon).", "r²SCAN single point (6 atoms, 847 k-points): 17 s on 4 vCPUs (AMD EPYC).", "Together these used 5.1 vCPU-minutes."]}}